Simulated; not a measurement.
{"formula": "Bi2O2(SeO3)", "space_group": "Aem2", "property": "Bader charges", "method": {"name": "r²SCAN+rVV10, with Bader's analysis of the density", "program": "our DFT code", "known_error": "In our tests on over 100 crystals, our DFT code's and VASP's mean charges of an element differed by 0.01 e in the median, and by about 0.3 e at most, in perchlorates, where our DFT code's match a calculation with all the electrons."}, "notes": ["Sites are numbered by element in the order of the structure's list, and are given only where an element's atoms differ by 0.05 e or more.", "A Bader charge is not an oxidation state: in a salt it's usually smaller, and in an alloy it also counts how the atoms share the space.", "Our own script averages the atoms' charges, and gives any maximum of the density on a bond between two like atoms of a non-metal or metalloid to those atoms.", "The values leave out spin–orbit coupling.", "The remaining notes are on the crystal's structure and ground state.", "Without spin–orbit coupling, a wide gap in r²SCAN+rVV10 of an oxide of Bi is typically within about 10% of the measured edge of absorption.", "With spin–orbit coupling a gap in r²SCAN+rVV10 is usually too narrow, so it needn't be nearer the real one than the gap without."], "caution": "The crystal's structure or ground state is in some doubt; see the notes after the results.", "values": {"mean_charges_e": {"Bi": 2.0, "Se": 2.04, "O": -1.21}, "charges_of_unlike_sites_e": {"O1": -1.24, "O2": -1.23, "O3": -1.25, "O4": -1.19, "O5": -1.18, "O6": -1.18}, "mean_basin_volumes_Å3": {"Bi": 18.4, "Se": 17.6, "O": 14.3}}, "structure": {"cell": {"a": 11.325, "b": 16.244, "c": 5.475}, "sites": [["Bi", "4c", 0.1193, 0.25, 0], ["Bi", "4c", 0.379, 0.25, 0.4682], ["Bi", "8d", 0.1113, 0.0851, 0.4653], ["Se", "8d", 0.3599, 0.0852, 0.9533], ["O", "4a", 0, 0, 0.2499], ["O", "4c", 0.2045, 0.25, 0.3635], ["O", "8d", 0.0109, 0.1625, 0.1958], ["O", "8d", 0.2301, 0.0549, 0.0796], ["O", "8d", 0.3029, 0.1565, 0.7524], ["O", "8d", 0.4221, 0.1452, 0.1732]], "relaxed_in": "r²SCAN+rVV10", "starting_structure": "a measured one from the Crystallography Open Database"}, "ground_state": {"method": "r²SCAN+rVV10", "program": "our DFT code", "energy_above_hull_meV_per_atom": 0, "magnetic_order": "none"}, "notes_on_the_results": {"notes": ["The remaining notes are on the crystal's structure and ground state.", "The ground state's band edges weren't searched for again with spin–orbit coupling, so its gap with that may be too wide."]}, "run_times": {"this_property": ["Our DFT code, r²SCAN+rVV10 single point with Bader charges (32 atoms, 96 k-points): 27 s on 16 vCPUs (AMD EPYC)."]}}